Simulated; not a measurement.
{"formula": "ScAlF6", "space_group": "Fm-3m", "property": "dielectric response", "method": {"name": "r²SCAN perturbation theory, at 0 K", "program": "dft"}, "notes": ["The indices and the reflectance, at normal incidence, hold well below the gap and above the vibrations, and the polarisability is by Clausius and Mossotti's relation.", "Tensors have x along a and y in the plane of a and b, and a Born tensor is that of the atom at its site's listed position, with a row for each direction of the field.", "The listed frequencies are harmonic, at Γ and transverse, with each degenerate set given once, and a negative one is imaginary. Stability away from Γ wasn't calculated.", "The remaining notes are on the crystal's structure and ground state.", "The gap of a halide in r²SCAN is typically 25 to 35% too narrow, by our tests."], "caution": "Some of these results are doubtful; see the notes after them.", "values": {"static_permittivity": null, "electronic_permittivity": 2.0, "ionic_permittivity": null, "refractive_index": 1.41, "principal_refractive_indices": [1.413, 1.413, 1.413], "birefringence": 0.0, "reflectance_below_the_gap": 0.029, "electronic_polarisability_Å3_per_formula_unit": 6.61, "static_permittivity_tensor": null, "electronic_permittivity_tensor": [[2.0, 0, 0], [0, 2.0, 0], [0, 0, 2.0]], "born_charges_e": [{"site": "Sc", "mean": 3.56}, {"site": "Al", "mean": 3.3}, {"site": "F", "mean": -1.14, "tensor": [[-2.04, 0, 0], [0, -0.69, 0], [0, 0, -0.69]]}], "infrared_active_frequencies_cm-1": [261, 481, 584], "permittivity_that_each_adds": null, "other_optical_frequencies_cm-1": [-36, 193, 313, 478, 686], "highest_polar_longitudinal_frequency_cm-1": 751}, "structure": {"cell": {"a": 7.626}, "sites": [["Sc", "4a", 0, 0, 0], ["Al", "4b", 0.5, 0.5, 0.5], ["F", "24e", 0.2636, 0, 0]], "relaxed_in": "r²SCAN", "starting_structure": "a calculated one, made by putting other elements into a structure from the Materials Project or the Crystallography Open Database and relaxing it with the learned potential PET-OMat"}, "ground_state": {"method": "r²SCAN", "program": "dft", "energy_above_hull_meV_per_atom": 0, "magnetic_order": "none"}, "notes_on_the_results": {"notes": ["The static permittivity is too unsure to count as a result. A vibration at Γ is imaginary, at 36i cm⁻¹, so in r²SCAN the crystal would distort, unless zero-point motion or heat holds it. The ions' response holds only at a minimum. Moving the atoms along the vibration at 36i cm⁻¹ would lower the space group to I4/m, R-3 or C2/m, or further, depending on how its components are combined. As calculated, the static permittivity would be 5.72.", "The lowest optical vibration's kinetic energy is 100% F, and the highest one's 100% F.", "The structure's symmetry forbids piezoelectricity."], "on_the_method": {"known_error": "In our tests against measurements, in r²SCAN, electronic permittivities under 5, in transition metals' compounds, were typically 10% off (4 crystals)."}}, "run_times": {"this_property": ["r²SCAN DFPT Γ-point phonons, permittivity and Born charges with their ground state (8 atoms, 5×5×5 k-mesh, further k-points of its own for the field's response): 23 s on 4 vCPUs (AMD EPYC)."]}}